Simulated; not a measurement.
{"material": "amorphous SiO₂/largely crystalline HfO₂ with an oxide layer of 50% Ga and 50% Li", "family": "dipole layers between amorphous silica and largely crystalline hafnia", "design": {"dopant": "Li", "codopant": "Ga", "share": 50}, "added_cations_1e14_per_cm2": {"Ga": 3.63, "Li": 3.63}, "method": "Learned potentials made this structure. NEP89 quenched the two films, and PET-MAD relaxed them, and then, with every mass set to 25 u, melted the middle of the stack at 5000 K, held it at 3200 K for 4.5 ps, cooled it to 1400 K in 9 ps and then to 100 K, and relaxed it. r²SCAN at 500 eV (PAW, Γ point, dipole correction) then relaxed it for up to 12 steps, towards 0.12 eV/Å. Atoms tagged 0 stayed where the potentials put them, and those tagged 2 moved as one body. The undoped stacks' and crystalline oxides' values were calculated beforehand in the DFT code, with the same PAW files. A threshold shift is the vacuum step of a blank, which is the same stack with a layer of HfO₂, less this stack's.", "check_against_measurements": "This method missed its check: for six elements, differences between mean shifts were 0.32 V off, where 0.25 was allowed and predicting no change gives 0.44. That supports a large change's direction, and not its size. The other quantities are unchecked. No measured shift was compared for Ga. No measured shift was compared for Li.", "limits": "There is no silicon channel, gate metal or fixed charge, and the layer was put at the interface by hand. The potentials have no explicit long-range electrostatics. PET-MAD's energies favour large dipoles more than r²SCAN's do, so it probably exaggerates differences between layers. The slab's free faces can set its gap. The melt's height is fixed by an assumed volume for each oxide, which the added thickness mostly repeats.", "note": "This is one small glass. Its step scatters from glass to glass by 0.6 to 1.2 V, depending on the layer, so only the mean of many is a prediction. A state's shares are as the DFT code divides it among the atoms, and another division would give other shares.", "zero_of_the_shifts": "The blank only adds HfO₂ to HfO₂, which should shift nothing, yet its vacuum step lies 0.26 ± 0.05 V from that of the stack with no layer, for an unknown cause. So the zero of these shifts is unsure by about that much, and those from the blank were mostly more negative than the measured ones.", "threshold_shift_of_all_cells_V": {"mean": -0.603, "standard_error": 0.082, "cells": 127, "mean_from_the_stack_with_no_layer": -0.336}, "r2SCAN": {"vacuum_step_hafnia_less_silica_eV": -0.737, "slab_gap_eV": 3.999, "highest_filled_state_shares": {"O": 0.95, "Si": 0.0, "Hf": 0.03, "Ga": 0.01, "Li": 0.01}, "lowest_empty_state_shares": {"O": 0.46, "Si": 0.02, "Hf": 0.44, "Ga": 0.06, "Li": 0.02}, "threshold_shift_V": -0.059, "largest_force_left_eV_per_angstrom": 0.387, "dopants": {"Ga": {"effective_coordination_number": 4.26, "oxygen_bond_angstrom": 1.911, "share_of_its_oxygens_on_Si": 0.24, "share_of_its_oxygens_on_Hf": 0.82}, "Li": {"effective_coordination_number": 3.11, "oxygen_bond_angstrom": 1.955, "share_of_its_oxygens_on_Si": 0.42, "share_of_its_oxygens_on_Hf": 0.58}}, "Si_O_Si_bridges": 44, "oxygens_on_one_Si": 8, "O_O_bonds": 0}, "structure_from_the_learned_potentials": {"cell_angstrom": [10.5, 10.5, 28.0], "elements": "O Si O O Si O O O Si O O O Si Si O O Si O O Si Si Si O O O O O O O Si Si O O Si O Si Si O Si O O O O O O O Si O O Si O Si O Si O Si O O O Si O O O Si O O Si Si O O O O O O Hf O O Hf O Hf O Hf O O Hf O O O O O O Hf O O Hf Hf O O Hf O Hf O O O O O O Hf Hf Hf O Hf O Hf Hf O Hf O O O O Hf O O O Hf Hf O O Hf O O O Hf O O Hf O O O Hf O O O O Ga O Li O O Ga Li O O O Ga Li Ga Li O", "tags": "1110100111100111100000000110110111001101000010001111101001101001000010112221222212112121221121211111221121111122211211221122122112221211122212211111111111111111", "positions_angstrom": [[10.499, 7.726, 12.36], [0.116, 1.607, 14.611], [5.929, 6.126, 9.251], [5.727, 4.44, 7.428], [4.123, 8.084, 11.82], [9.86, 3.636, 6.029], [4.069, 10.345, 7.767], [7.586, 7.814, 10.549], [1.014, 1.058, 11.837], [7.1, 4.049, 9.931], [1.354, 7.963, 10.044], [3.89, 1.062, 5.425], [5.192, 7.603, 6.213], [6.3, 1.105, 10.898], [0.584, 5.562, 10.495], [3.089, 5.927, 9.357], [1.522, 6.426, 9.478], [2.062, 2.992, 5.777], [9.553, 6.292, 6.187], [6.739, 4.906, 8.586], [4.602, 10.347, 6.222], [10.162, 10.208, 6.655], [0.714, 2.523, 7.965], [4.682, 3.587, 5.341], [3.867, 2.398, 7.683], [6.916, 0.908, 15.273], [2.523, 1.539, 12.311], [0.279, 1.008, 5.857], [8.901, 2.292, 9.161], [8.5, 8.631, 9.475], [3.622, 2.554, 6.064], [3.468, 5.772, 15.038], [5.088, 1.49, 11.948], [6.963, 8.622, 11.827], [6.201, 0.14, 6.39], [4.479, 6.776, 9.056], [0.394, 8.69, 11.159], [0.601, 1.558, 10.38], [4.22, 1.172, 8.709], [3.321, 0.884, 10.017], [7.399, 4.626, 5.453], [4.439, 8.884, 5.515], [8.222, 4.952, 7.9], [5.248, 6.187, 5.418], [5.722, 1.362, 9.387], [1.017, 6.368, 7.894], [5.783, 4.693, 5.836], [9.318, 7.638, 8.522], [1.143, 9.968, 11.809], [10.418, 4.991, 11.905], [3.845, 9.679, 12.065], [3.704, 0.7, 11.595], [9.79, 2.969, 14.951], [8.778, 4.847, 6.353], [6.589, 10.058, 11.186], [7.301, 9.563, 6.892], [8.658, 9.953, 6.114], [0.15, 1.745, 12.972], [9.183, 5.591, 12.855], [10.303, 7.266, 7.278], [7.557, 1.993, 11.352], [10.142, 0.188, 8.209], [4.367, 7.405, 7.583], [8.325, 3.101, 10.436], [7.586, 9.566, 8.495], [0.325, 8.695, 6.624], [10.347, 1.604, 8.976], [0.586, 2.57, 6.349], [9.528, 3.748, 11.274], [6.732, 8.081, 6.49], [9.592, 9.368, 10.422], [4.342, 7.922, 10.212], [8.696, 9.354, 20.645], [5.196, 6.631, 20.844], [1.697, 8.105, 22.23], [6.763, 10.466, 18.95], [3.438, 1.709, 22.654], [10.443, 0.269, 21.124], [5.19, 4.102, 20.648], [10.443, 5.518, 21.131], [1.209, 4.778, 12.915], [5.198, 8.104, 22.234], [3.595, 5.132, 18.84], [3.956, 2.834, 14.829], [6.944, 0.267, 21.131], [6.975, 2.743, 18.963], [6.942, 1.707, 22.659], [6.95, 5.373, 18.964], [10.446, 9.4, 22.597], [1.694, 6.63, 20.842], [0.516, 6.875, 14.829], [7.112, 6.925, 16.68], [1.693, 1.381, 20.838], [8.67, 5.478, 16.84], [8.69, 2.854, 22.235], [1.801, 9.079, 18.604], [4.902, 0.242, 16.993], [8.384, 8.395, 15.739], [9.189, 7.393, 13.899], [6.431, 3.983, 14.251], [1.691, 2.853, 22.231], [6.95, 9.4, 22.607], [9.943, 0.168, 14.861], [0.147, 10.412, 19.002], [3.446, 6.961, 22.654], [5.094, 2.74, 17.13], [10.417, 8.085, 17.982], [5.454, 4.105, 18.56], [8.661, 4.091, 18.48], [3.601, 6.597, 17.226], [10.443, 1.706, 22.655], [3.444, 5.518, 21.129], [8.695, 6.631, 20.843], [3.448, 1.695, 16.429], [1.428, 4.126, 18.52], [8.693, 1.384, 20.842], [8.27, 4.223, 15.195], [1.685, 5.608, 17.159], [3.448, 9.403, 22.605], [10.448, 6.958, 22.658], [1.612, 1.583, 15.286], [8.836, 9.309, 18.533], [5.202, 9.351, 20.649], [5.194, 1.38, 20.845], [3.513, 7.858, 18.876], [8.697, 8.104, 22.232], [6.943, 5.516, 21.132], [10.324, 5.309, 19.105], [10.308, 2.981, 18.162], [3.443, 0.267, 21.128], [6.934, 4.149, 22.608], [1.7, 9.352, 20.644], [8.6, 0.321, 17.247], [5.19, 2.855, 22.233], [5.425, 5.354, 16.751], [7.41, 7.978, 18.317], [6.72, 1.406, 17.333], [8.685, 4.103, 20.65], [6.948, 6.957, 22.659], [1.691, 4.102, 20.648], [5.054, 9.301, 18.44], [10.436, 4.149, 22.605], [3.439, 4.152, 22.606], [7.615, 6.244, 14.694], [2.509, 2.591, 17.827], [0.655, 7.058, 16.646], [3.296, 10.419, 18.912], [2.367, 2.843, 13.78], [5.234, 7.895, 16.909], [7.987, 8.76, 13.043], [4.834, 4.428, 15.16], [10.282, 1.254, 17.691], [7.769, 3.147, 16.737], [2.224, 8.176, 16.767], [3.037, 7.175, 12.552], [8.286, 10.24, 15.406], [6.867, 5.565, 13.059], [2.086, 6.197, 13.803], [5.934, 2.044, 14.035], [5.659, 7.798, 12.39]]}, "structure_after_r2SCAN": {"cell_angstrom": [10.5, 10.5, 28.0], "elements": "O Si O O Si O O O Si O O O Si Si O O Si O O Si Si Si O O O O O O O Si Si O O Si O Si Si O Si O O O O O O O Si O O Si O Si O Si O Si O O O Si O O O Si O O Si Si O O O O O O Hf O O Hf O Hf O Hf O O Hf O O O O O O Hf O O Hf Hf O O Hf O Hf O O O O O O Hf Hf Hf O Hf O Hf Hf O Hf O O O O Hf O O O Hf Hf O O Hf O O O Hf O O Hf O O O Hf O O O O Ga O Li O O Ga Li O O O Ga Li Ga Li O", "tags": "1110100111100111100000000110110111001101000010001111101001101001000010112221222212112121221121211111221121111122211211221122122112221211122212211111111111111111", "positions_angstrom": [[10.294, 7.678, 12.205], [-0.049, 1.588, 14.428], [5.939, 6.138, 9.243], [5.727, 4.44, 7.428], [4.074, 8.132, 11.763], [9.86, 3.636, 6.029], [4.069, 10.345, 7.767], [7.596, 7.852, 10.594], [1.021, 1.023, 11.796], [7.059, 4.006, 9.895], [1.325, 7.972, 10.024], [3.89, 1.062, 5.425], [5.192, 7.603, 6.213], [6.292, 1.122, 10.856], [0.568, 5.553, 10.463], [3.09, 5.936, 9.372], [1.518, 6.433, 9.476], [2.062, 2.992, 5.777], [9.553, 6.292, 6.187], [6.739, 4.906, 8.586], [4.602, 10.347, 6.222], [10.162, 10.208, 6.655], [0.714, 2.523, 7.965], [4.682, 3.587, 5.341], [3.867, 2.398, 7.683], [6.874, 1.046, 14.757], [2.511, 1.516, 12.276], [0.279, 1.008, 5.857], [8.898, 2.28, 9.15], [8.494, 8.637, 9.475], [3.622, 2.554, 6.064], [3.499, 5.774, 14.694], [5.077, 1.546, 11.879], [6.922, 8.676, 11.836], [6.201, 0.14, 6.39], [4.479, 6.776, 9.056], [0.338, 8.694, 11.117], [0.646, 1.518, 10.333], [4.22, 1.172, 8.709], [3.316, 0.883, 9.996], [7.399, 4.626, 5.453], [4.439, 8.884, 5.515], [8.222, 4.952, 7.9], [5.248, 6.187, 5.418], [5.73, 1.376, 9.344], [1.017, 6.368, 7.894], [5.783, 4.693, 5.836], [9.318, 7.638, 8.522], [1.099, 9.928, 11.834], [10.415, 4.974, 11.876], [3.842, 9.716, 12.05], [3.705, 0.727, 11.568], [9.559, 2.91, 14.706], [8.778, 4.847, 6.353], [6.518, 10.07, 11.14], [7.301, 9.563, 6.892], [8.658, 9.953, 6.114], [0.187, 1.864, 12.829], [9.232, 5.501, 12.944], [10.303, 7.266, 7.278], [7.565, 1.972, 11.329], [10.142, 0.188, 8.209], [4.367, 7.405, 7.583], [8.298, 3.096, 10.408], [7.586, 9.566, 8.495], [0.325, 8.695, 6.624], [10.347, 1.604, 8.976], [0.586, 2.57, 6.349], [9.48, 3.788, 11.221], [6.732, 8.081, 6.49], [9.576, 9.43, 10.375], [4.355, 7.964, 10.169], [8.632, 9.533, 20.096], [5.132, 6.811, 20.295], [1.633, 8.285, 21.681], [6.711, 10.717, 18.448], [3.374, 1.889, 22.104], [10.379, 0.448, 20.574], [5.125, 4.281, 20.098], [10.379, 5.697, 20.582], [1.232, 4.75, 12.827], [5.134, 8.284, 21.685], [3.527, 5.292, 18.382], [3.707, 2.751, 14.502], [6.88, 0.447, 20.582], [6.927, 2.917, 18.492], [6.878, 1.886, 22.11], [6.943, 5.59, 18.316], [10.382, 9.58, 22.048], [1.63, 6.81, 20.293], [0.449, 6.932, 14.637], [6.925, 6.923, 16.514], [1.629, 1.561, 20.289], [8.941, 5.66, 16.273], [8.626, 3.033, 21.686], [1.7, 9.162, 18.065], [4.969, 0.31, 16.477], [8.335, 8.497, 15.689], [9.136, 7.393, 13.864], [6.234, 4.086, 13.905], [1.627, 3.032, 21.682], [6.885, 9.58, 22.058], [9.838, 0.094, 14.42], [0.029, 10.514, 18.444], [3.382, 7.14, 22.104], [5.025, 2.852, 16.59], [10.271, 8.087, 17.703], [5.414, 4.197, 18.048], [8.662, 4.205, 17.958], [3.456, 6.684, 16.781], [10.379, 1.886, 22.106], [3.38, 5.697, 20.58], [8.631, 6.811, 20.294], [3.332, 1.611, 16.176], [1.403, 4.119, 18.053], [8.629, 1.564, 20.292], [8.144, 4.356, 14.628], [1.633, 5.471, 16.6], [3.384, 9.583, 22.056], [10.383, 7.138, 22.109], [1.357, 1.532, 15.291], [8.732, 9.431, 17.926], [5.137, 9.531, 20.1], [5.13, 1.56, 20.296], [3.482, 8.027, 18.392], [8.633, 8.284, 21.682], [6.879, 5.696, 20.583], [10.299, 5.474, 18.525], [10.254, 3.029, 17.759], [3.379, 0.447, 20.579], [6.87, 4.329, 22.059], [1.636, 9.532, 20.095], [8.54, 0.516, 16.709], [5.126, 3.035, 21.684], [5.335, 5.428, 16.36], [7.023, 8.278, 17.995], [6.714, 1.544, 16.816], [8.621, 4.283, 20.101], [6.884, 7.137, 22.11], [1.627, 4.282, 20.099], [5.084, 9.357, 17.914], [10.372, 4.329, 22.055], [3.375, 4.332, 22.056], [7.384, 6.406, 14.466], [2.652, 2.696, 17.588], [0.219, 6.699, 16.544], [3.167, 10.573, 18.193], [2.121, 3.037, 13.519], [5.127, 7.94, 16.364], [7.911, 8.918, 13.083], [4.691, 4.247, 14.96], [10.272, 1.332, 17.147], [7.592, 3.48, 16.298], [1.988, 8.046, 16.392], [2.942, 7.237, 12.42], [8.119, 10.236, 14.847], [5.854, 6.158, 13.402], [1.999, 6.246, 13.703], [5.77, 2.137, 13.667], [5.607, 7.831, 12.379]]}, "run_times": ["melt and quench of 2 cells with the learned potential PET-MAD, 64 runs (160 atoms): 3,092 to 6,317 s each on 4 vCPUs (AMD EPYC, Intel Xeon).", "r²SCAN relaxation, 128 runs (160 atoms): 94 to 675 s each on 16 vCPUs (AMD EPYC, Intel Xeon).", "HSE06 single point, 4 runs (160 atoms): 408 to 799 s each on 16 vCPUs (AMD EPYC, Intel Xeon)."]}